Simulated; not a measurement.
{"formula": "Sr2Co2P2N", "space_group": "C2/m", "property": "magnetic ground state among collinear orders", "method": {"name": "r²SCAN", "program": "dft", "known_error": "On metals of V to Ni other than oxides and halides in our tests, it told rightly whether a magnet has a net moment or is an antiferromagnet in 82 of 96, made strong magnets' net moments 14% too large on average, and gave moments to 13 of 22 that have no magnetic order. Its competing phases and elements may have used any of our builds. Put on one zero, their energies agreed within 0.13 meV per atom in nine of ten, but about one magnetic run in fifty ended in another state."}, "notes": ["The moments are spins alone, and a site's is that within a sphere whose radius is about 0.4 of its atom's shortest bond.", "Plain r²SCAN's moments in the antiferromagnetic metals that we tested were about right where the measured ones are large, but 1 to 2 μB too high where those are about 2 μB or less. Plain r²SCAN also gives moments, small or large, to many metals that have no magnetic order.", "r²SCAN puts the magnetic metals Cr, Fe and Co too low in energy beside many of their compounds, so this crystal's energy above the hull may be too high."], "caution": "Some of these results are doubtful; see the notes after them.", "structure": {"cell": {"a": 10.977, "b": 3.802, "c": 6.958, "beta": 122.97}, "sites": [["Sr", "4i", 0.4439, 0, 0.6923], ["Co", "4i", 0.1816, 0, 0.0618], ["P", "4i", 0.1949, 0, 0.7535], ["N", "2a", 0, 0, 0]], "relaxed_in": "r²SCAN", "starting_structure": "a calculated one from the Alexandria database"}, "values": {"magnetic_order": "antiferromagnetic", "kind_of_order_is_decided_in_this_method": true, "net_moment_μB_per_formula_unit": 0.0, "site_moments_μB": {"Co": [1.17, -1.17], "P": [0.04, -0.04]}, "list_of_orders": [{"order": "spins opposed in none of the Co–Co pairs at 2.84 Å, all at 3.61 Å, none at 5.66 Å and all at 6.16 Å", "energy_meV_per_magnetic_atom": -6.2}, {"order": "the ground state's order (spins opposed in none of the Co–Co pairs at 2.84 Å, all at 3.61 Å, all at 5.66 Å and none at 6.16 Å)", "energy_meV_per_magnetic_atom": -5.3}, {"order": "spins opposed in half of the Co–Co pairs at 2.84 Å, half at 3.61 Å, half at 5.66 Å and half at 6.16 Å", "energy_meV_per_magnetic_atom": -1.0}, {"order": "spins opposed in half of the Co–Co pairs at 2.84 Å, all at 3.61 Å, half at 5.66 Å and all at 6.16 Å", "energy_meV_per_magnetic_atom": -0.5}, {"order": "parallel spins (0.7 μB on Co)", "energy_meV_per_magnetic_atom": 0}]}, "ground_state": {"method": "r²SCAN", "program": "dft", "energy_above_hull_meV_per_atom": 98}, "notes_on_the_results": {"notes": ["By their coarse meshes of k-points, the list's energies can be several meV off.", "Spins are parallel out to 2.83 Å, and opposed in all of the Co–Co pairs at 3.59 Å and in none at 3.80 Å. The pairs that N bridges at over 140° are Co–N–Co at 3.59 Å (180°), all opposed.", "This is the lowest state found from 14 collinear starts. The list's distances and energies, per Co, are from rougher runs with fewer k-points, on the structure relaxed from parallel spins. With the two compared states relaxed and with the full k-points, this state lies 22 meV per Co below parallel spins. The order that is lowest in the list ends 0.4 meV per Co above this one. The list leaves out further states, from +0.9 up.", "This order ends lower than in the list, after a relaxation that strains the crystal by up to 1.4%."]}}